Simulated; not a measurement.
{"formula": "LaRhPdSnAs", "space_group": "P4/nmm", "property": "Mössbauer parameters", "of": {"nucleus": "119Sn"}, "method": {"name": "r²SCAN", "program": "dft", "known_error": "In our tests its isomer shifts missed 27 measured ones by 0.12 mm/s on average, and its splittings were typically a quarter off, and too large for tin(II)."}, "notes": ["The parameters are for atoms at rest. Velocities are for the γ ray of 23.87 keV. The splitting has the sign of eQVzz, for the excited level's tabulated quadrupole moment Q of −132 mb (Stone, IAEA, INDC(NDS)-0833, 2021).", "The isomer shift is against CaSnO₃ or SnO₂, from the density at the nucleus by a straight line that is fitted to the measured shifts of 27 sites. How well it ranks similar crystals hasn't been tested.", "Spin–orbit coupling is left out, which can move the gradients at and beside Sn. In our tests it moved some heavy elements' by next to nothing, and Bi's in Bi₂Se₃ by over half."], "values": {"sites": {"Sn": {"isomer_shift_mm_per_s": 1.75, "quadrupole_splitting_mm_per_s": -0.03}}}, "structure": {"origin_choice": 2, "cell": {"a": 4.565, "c": 10.007}, "sites": [["La", "2c", 0.25, 0.25, 0.2725], ["Rh", "2c", 0.25, 0.25, 0.5976], ["Pd", "2a", 0.75, 0.25, 0], ["Sn", "2c", 0.25, 0.25, 0.862], ["As", "2b", 0.75, 0.25, 0.5]], "relaxed_in": "r²SCAN", "starting_structure": "a calculated one from the Open Quantum Materials Database"}, "ground_state": {"method": "r²SCAN", "program": "dft", "energy_above_hull_meV_per_atom": 58, "magnetic_order": "none"}, "notes_on_the_results": {"notes": ["At Sn, a coarser mesh of k-points changes the quadrupole splitting by 0.01 mm/s.", "So its gradient, in 10²¹ V/m², isn't given as a value: Vzz = +0.33 along c (towards a neighbouring Rh) and η = 0.", "By Löwdin's projections, Sn's valence shell holds 1.39 s and 2.87 p electrons, of which the p orbital along the axis of Vzz holds 0.92 electrons, and the two across it 0.97 each on average. These counts move charge from anions to cations, so they compare only between sites with like neighbours, and to about 0.03 electron. In our tests an imbalance of under 0.2 electron followed the gradient poorly. In a few test crystals an s electron was worth about +3.6 mm/s of shift, and a p electron −0.4."]}, "run_times": {"this_property": ["r²SCAN single point with electric field gradients, 2 runs (10 atoms): 13 s (968 k-points) and 27 s (1,960 k-points) on 16 vCPUs.", "r²SCAN single point (10 atoms, 432 k-points): 41 s on 4 vCPUs (Intel Xeon).", "Together these used 13 vCPU-minutes."]}}